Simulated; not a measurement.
{"formula": "SrFeO2", "space_group": "P4/mmm", "property": "quasiparticle band gap", "method": {"name": "G₀W₀ from r²SCAN, without phonons or spin–orbit coupling, but for the values that name the coupling", "program": "VASP 6.6.1", "known_error": "In our tests on 16 magnetic insulators of 3d metals, G₀W₀ from r²SCAN missed the measured gap, mostly an optical one, by 0.35 eV on average and by 1.1 at worst, and was usually too narrow."}, "notes": ["The d orbitals of Fe are filled as in the ground state, but neither r²SCAN nor G₀W₀ has a U.", "Whether the gap is direct is judged in the zone of the magnetic cell, which is twice as large as the crystal's primitive cell and folds its bands.", "VASP gives the quasiparticle levels, in the ground state's magnetic order, and our own scripts extrapolate them in k-points and basis and interpolate them between k-points.", "The remaining notes are on the crystal's structure and ground state.", "r²SCAN+U can choose the wrong magnetic order, or give one to a crystal that really has none."], "caution": "The crystal's structure or ground state is in some doubt; see the notes after the results.", "structure": {"cell": {"a": 4.006, "c": 3.456}, "sites": [["Sr", "1a", 0, 0, 0], ["Fe", "1d", 0.5, 0.5, 0.5], ["O", "2e", 0, 0.5, 0.5]], "relaxed_in": "r²SCAN+U (U = 2.5 eV on Fe)", "starting_structure": "a measured one from the Crystallography Open Database"}, "values": {"band_gap_eV": 0.97, "gap_type": "indirect", "least_direct_gap_eV": 1.29, "numerical_error_eV": 0.23, "band_gap_with_spin_orbit_eV": 0.97, "band_gap_in_r²SCAN_eV": 0.56, "quasiparticle_weight_at_valence_top": 0.64, "quasiparticle_weight_at_conduction_bottom": 0.77}, "ground_state": {"method": "r²SCAN+U", "program": "our DFT code", "energy_above_hull_meV_per_atom": 26, "band_gap_eV": 1.12, "magnetic_order": "antiferromagnetic"}, "notes_on_the_results": {"notes": ["By their charge within the atoms' spheres, at the nearest k-points that were calculated, the states at the top are 80% Fe d, and those at the bottom 20% Sr d and 17% Fe p. At the bottom, most of the charge lies between the spheres. At the k-points that were calculated, the lowest empty level with 35% or more of its charge in d orbitals lies 1.72 eV above the bottom. It has 77% in them, with most on Fe. In r²SCAN that margin is 1.11 eV. In these runs r²SCAN's own gap is 0.56 eV, and these two states lie 1.03 eV apart in it. The electrons' permittivity ε∞, in the RPA on r²SCAN's orbitals, is 7.2 on the finest mesh, and 6.4 on the one before. The quasiparticles' weights Z are 0.64 at the top and 0.77 at the bottom.", "Convergence: meshes of 4 and 8 k-points, with the screening and the empty bands cut off at 100 eV, put the two edge states 0.61 eV apart. Extrapolating the mesh changes that by +0.03 eV, and extrapolating the basis by +0.33 eV. These steps are numerical, and only their sum is G₀W₀'s gap. The basis's effect was found on a coarse mesh, with cutoffs of up to 400 eV, and carried to these states by a fit on their orbitals. The gap's numerical error is about ±0.23 eV, mostly from interpolating between the mesh's k-points.", "With spin–orbit coupling and the spins along c, the gap is 0.97 eV and the lowest empty d level lies 1.71 eV above the bottom. The shifts are those of like states in self-consistent r²SCAN+U, at the edges' k-points and others near them in energy. That run has a U of 4 eV, starts from the collinear filling of the d orbitals, and tries no other.", "The remaining notes are on the crystal's structure and ground state.", "The lowest calculated mixture of competing phases rests on the fitted energy of Fe, with which that metal's compounds are usually off by 0.1 eV for each of its atoms, and seldom by over 0.3. Alloys and other metal-rich compounds of Fe are left out in r²SCAN+U, and one of them might lower the mixture."]}, "run_times": {"this_property": ["VASP, G₀W₀@r²SCAN quasiparticle energies with ground states in r²SCAN+U and r²SCAN, 4 runs (8 atoms, spin-polarised): from 2.0 min (2×2×2 k-mesh, 288 bands, 100 eV screening cutoff) to 11 min (4 k-points, 1,088 bands, 260 eV screening cutoff) on 16 vCPUs (AMD EPYC), summing to 18 min.", "VASP, G₀W₀@r²SCAN quasiparticle energies with ground states in r²SCAN+U and r²SCAN (8 atoms, 4 k-points, 2,048 bands, 400 eV screening cutoff, spin-polarised): 38 min on 32 vCPUs (AMD EPYC).", "VASP, r²SCAN+U band energies with and without spin–orbit coupling, including ground states in r²SCAN+U and r²SCAN (8 atoms, 4 k-points, spin-polarised): 7.3 min on 16 vCPUs (AMD EPYC).", "Together these used 27 vCPU-hours."]}}